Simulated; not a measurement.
{"formula": "Ca5In2Si2", "space_group": "Cmce", "property": "Bader charges", "method": {"name": "r²SCAN, with Bader's analysis of the density", "program": "our DFT code", "known_error": "In our tests on over 100 crystals, our DFT code's and VASP's mean charges of an element differed by 0.01 e in the median, and by about 0.3 e at most, in perchlorates, where our DFT code's match a calculation with all the electrons."}, "notes": ["A Bader charge is not an oxidation state: in a salt it's usually smaller, and in an alloy it also counts how the atoms share the space.", "Our own script averages the atoms' charges, and gives any maximum of the density on a bond between two like atoms of a non-metal or metalloid to those atoms.", "Electrons between the atoms, as in an electride, count as an atom's unless the density has a maximum there."], "structure": {"cell": {"a": 17.171, "b": 7.694, "c": 7.666}, "sites": [["Ca", "4a", 0, 0, 0], ["Ca", "16g", 0.1225, 0.1825, 0.3192], ["In", "8d", 0.2221, 0, 0], ["Si", "8f", 0, 0.1102, 0.6109]], "relaxed_in": "r²SCAN", "starting_structure": "a calculated one from the Alexandria database"}, "values": {"mean_charges_e": {"Ca": 1.32, "In": -1.43, "Si": -1.86}, "mean_basin_volumes_Å3": {"Ca": 15.8, "In": 49.4, "Si": 37.6}}, "ground_state": {"method": "r²SCAN", "program": "our DFT code", "energy_above_hull_meV_per_atom": 75, "magnetic_order": "none"}, "run_times": {"this_property": ["Our DFT code, r²SCAN single point with Bader charges (18 atoms, 200 k-points): 15 s on 16 vCPUs (AMD EPYC)."]}}